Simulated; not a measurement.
{"formula": "UOs2", "space_group": "P6_3/mmc", "property": "magnetic ordering temperature, exchange couplings and magnons", "method": {"name": "r²SCAN linear response, with a classical Monte Carlo", "program": "The DFT code and UppASD 6.0.2"}, "notes": ["These values belong to the calculated collinear order, which may well not be the real one, and another order would have others.", "The spins are turned slightly, with all the electrons free to relax, and the energy is mapped on E = −Σ J e·e over pairs of unit vectors, so a positive J favours parallel spins.", "The response is on a k-mesh of 600 points, with 132 empty bands and a smearing of 0.1 eV.", "The Curie–Weiss temperature is much rougher than an ordering temperature, and can have the wrong sign where couplings compete.", "An element's sites are numbered as they come in the structure.", "The remaining notes are on the crystal's structure and ground state.", "A partly filled 5f shell has several states in r²SCAN, and a calculation can end in one that is up to 0.1 eV per atom above the lowest, with another gap and another ranking of the magnetic orders. In our tests, r²SCAN's volumes for metals with moments on uranium ran from 4% too small to 7% too large.", "DFT can miss strong correlation in the 5f bands of uranium, so the real states at the Fermi level may be quite different.", "r²SCAN can give a metal moments that are too large, or that the real one lacks, and can choose the wrong order."], "caution": "The crystal's structure or ground state is in some doubt; see the notes after the results.", "structure": {"cell": {"a": 5.333, "c": 8.622}, "sites": [["U", "4f", "1/3", "2/3", 0.0694], ["Os", "2a", 0, 0, 0], ["Os", "6h", 0.83, 0.66, 0.25]], "relaxed_in": "r²SCAN", "starting_structure": "a calculated one from the Materials Project"}, "values": {"curie_temperature_K": null}, "ground_state": {"method": "r²SCAN", "program": "dft", "energy_above_hull_meV_per_atom": 27, "magnetic_order": "ferromagnetic"}, "notes_on_the_results": {"notes": ["Because of the f moments of U, none of the figures below is given as a value.", "In this calculation it is a metal. Its spins are U 1.72 μB, with what they induce around them. The moments on Os1 (0.16 μB) and Os2 (0.19 μB) count as induced, and not as spins. Spin–orbit coupling is left out, and the functional describes the f moments of U badly, so what follows may be far from the truth.", "The chief couplings in meV, each with the first atom's number of such neighbours: U–U +15.4 (1 at 3.11 Å), +28.4 (3 at 3.30 Å), +0.9 (6 at 5.30 Å), +3.1 (6 at 5.33 Å), +12.3 (1 at 5.51 Å), +0.8 (6 at 6.17 Å).", "All of one atom's couplings add up to: U +138 meV. The model fades them out between 7 and 14 Å, and each sum is of the faded ones, though the chief couplings are given whole.", "In the model this order is stable against every small turn, so no spiral, canting or other order lies lower.", "In a classical Monte Carlo (UppASD) it orders at 380 K, against 535 K in mean field. The Curie–Weiss temperature is +535 K.", "Magnons, by UppASD's linear spin-wave theory without anisotropy: their band is 270 meV wide, and the stiffness D of ħω = Dq² is 337 meV Å², the geometric mean of three principal values that run from 160 to 490. That is an exchange stiffness A of 4.4 pJ/m. The higher magnons would be broadened by the electrons' spin flips.", "The remaining notes are on the crystal's structure and ground state.", "The ground state's moments on uranium are the spins alone, without the orbital moments that spin–orbit coupling brings. The real moments on uranium, and their order, may be quite different, and in many such metals they vanish."]}, "run_times": {"this_property": ["r²SCAN single point (12 atoms, 100 k-points, spin-polarised, light settings): 15 s on 4 vCPUs (AMD EPYC).", "r²SCAN single point with exchange couplings (12 atoms, 600 k-points, spin-polarised): 30 min on 16 vCPUs (AMD EPYC).", "UppASD, classical Heisenberg Monte Carlo temperature scan with the model's ground state and spin waves (4 spins and 412 couplings per cell, supercells of some thousands of spins): 33 s on 16 vCPUs (AMD EPYC).", "Together these used 8.2 vCPU-hours."]}}